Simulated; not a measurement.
{"material": "amorphous As₂₇Ge₁₈Se₅₅", "nominal_atomic_percent": {"As": 27.0, "Ge": 18.0, "Se": 55.0}, "how_its_cells_were_made": "A learned potential (a NEP) cooled 6 melts of about 100 atoms (starting temperature 1200 K) at 0.7 K/ps, under 0.3 GPa, and another, PET-MAD, annealed them. VASP, in r²SCAN+rVV10 without spin, then relaxed each glass's atoms and volume at 0 K. The melts were cooled under a load, which was chosen to bring six trial glasses near their measured densities. So fast a quench leaves more disorder than a real glass has, and the composition may really crystallise or unmix.", "cell": "Number 3 of 6. One cell's values scatter about the glass's.", "atoms_in_the_cell": {"As": 26, "Ge": 18, "Se": 54}, "structure": {"method": "A learned potential's quench, last relaxed in r²SCAN+rVV10 by our DFT code.", "cubic_cell_side_angstrom": 14.246, "positions_angstrom": {"As": [[6.93, 4.06, 7.94], [4.71, 4.18, 6.89], [1.06, 10.19, 5.07], [6.87, 4.31, 3.85], [5.36, 2.37, 3.59], [3.64, 12.72, 6.66], [8.63, 7.14, 12.42], [5.44, 1.92, 5.98], [11.05, 1.7, 2.73], [8.06, 10.8, 2.84], [7.77, 5.81, 10.45], [0.51, 9.97, 11.46], [12.26, 13.22, 12.32], [10.25, 14.19, 13.44], [0.49, 4.0, 8.95], [6.64, 8.66, 8.85], [12.77, 11.55, 14.09], [0.47, 5.23, 2.24], [7.1, 13.54, 7.16], [0.64, 2.73, 11.04], [13.75, 3.81, 4.06], [0.86, 12.46, 13.62], [8.0, 8.56, 1.78], [3.13, 3.32, 4.05], [7.54, 3.49, 11.36], [2.64, 4.05, 1.75]], "Ge": [[8.16, 12.66, 10.37], [1.47, 6.24, 11.2], [13.48, 10.98, 8.09], [9.58, 6.66, 9.02], [10.47, 13.54, 7.68], [4.27, 12.87, 10.6], [11.94, 6.04, 6.18], [7.26, 4.3, 0.51], [2.78, 0.28, 2.07], [0.05, 7.91, 4.65], [2.19, 9.15, 13.14], [8.52, 10.38, 13.31], [10.88, 8.76, 3.95], [3.27, 7.98, 1.76], [3.73, 10.49, 7.75], [3.73, 11.42, 1.52], [13.8, 0.69, 8.42], [9.91, 2.79, 0.85]], "Se": [[9.06, 13.36, 5.76], [8.97, 7.4, 3.6], [6.01, 2.69, 9.73], [5.69, 6.46, 9.58], [5.74, 12.57, 5.44], [12.11, 0.73, 6.76], [13.27, 2.4, 2.11], [7.39, 11.5, 8.47], [5.92, 4.46, 12.82], [4.89, 13.48, 1.76], [9.5, 5.11, 0.61], [13.45, 11.52, 5.63], [0.04, 6.1, 6.36], [5.29, 8.88, 6.9], [1.79, 9.21, 7.14], [11.6, 8.43, 6.2], [9.8, 11.28, 11.52], [1.3, 2.15, 7.63], [14.16, 4.72, 12.24], [2.5, 2.03, 0.48], [2.2, 1.11, 4.22], [4.22, 9.88, 3.19], [10.85, 13.88, 1.59], [10.54, 7.62, 10.98], [1.14, 9.01, 0.99], [10.42, 11.0, 3.39], [4.06, 10.63, 13.55], [1.48, 12.42, 1.87], [7.68, 11.89, 0.72], [6.38, 13.27, 11.79], [7.66, 2.01, 0.98], [1.98, 6.69, 3.61], [5.52, 5.71, 5.25], [3.84, 10.52, 10.13], [7.77, 2.5, 6.29], [9.3, 0.35, 9.53], [2.83, 14.01, 11.93], [9.94, 8.91, 0.32], [0.34, 8.03, 10.1], [12.75, 1.84, 10.26], [4.25, 14.08, 8.52], [3.19, 7.05, 12.6], [10.91, 4.97, 8.05], [2.58, 5.13, 9.42], [8.48, 7.97, 7.42], [11.48, 4.75, 4.24], [0.52, 12.9, 8.98], [12.86, 9.5, 12.85], [10.96, 2.19, 13.08], [11.1, 11.44, 8.46], [6.95, 8.89, 12.3], [5.89, 5.52, 1.95], [13.94, 0.29, 13.49], [12.79, 8.0, 2.76]]}}, "density": {"method": "The volume that VASP's r²SCAN+rVV10 gave after the learned potential's quench.", "known_error": "It was about 4% under the measured density in 32 chalcogenide glasses and films.", "g_per_cm3": 4.32}, "thermal_conductivity": {"method": "Calculated by the harmonic theory of Allen and Feldman, in r²SCAN+rVV10 without spin, by our plane-wave PAW DFT code. That relaxed the cell's atoms again at its volume, to 0.003 eV/Å, and found its force constants by perturbation theory, at 300 eV and Γ. They were interpolated to 4×4×4 wavevectors, with the long-ranged forces of the Born charges. A mode's diffusivity sums its couplings to the others by the heat flux, and we gave that sum's delta function a Gaussian's standard deviation of 0.43 meV, which is four spacings of the lower half of the modes. The modes have Bose–Einstein statistics, and the structure is frozen at every temperature. Anharmonicity, the long free paths of sound waves, any electrons' heat and a film's interfaces are left out.", "known_error": "It usually reads low, and it failed its check on changes. For about 35 chalcogenide glasses and films at room temperature, it gave a median of about 0.75 of the measured value, and 0.6 to 1.15 for eight in ten. Most bulk selenides read about 0.7, as did Ge₂Sb₂Te₅, the best-measured film, while one laboratory's films and two Te-rich glasses mostly read high. It followed the changes among bulk Ge–Ga–Se glasses, but among like tellurides it did worse than assuming none. Other temperatures are unchecked, and many such glasses soften or crystallise below 600 K.", "at_300_k_w_per_m_k": 0.143, "along_x_y_and_z_at_300_k_w_per_m_k": [0.133, 0.157, 0.139], "by_temperature_w_per_m_k": {"100 K": 0.127, "150 K": 0.136, "200 K": 0.14, "250 K": 0.142, "300 K": 0.143, "400 K": 0.144, "500 K": 0.144, "600 K": 0.145}}, "dielectric_response": {"method": "Perturbation theory in r²SCAN+rVV10 by our DFT code, on one shifted k-point, with the ions' part from the harmonic modes at Γ. One soft mode can dominate that part in a cell.", "known_error": "These weren't checked against measurements, and defect levels in a quenched cell's gap can inflate them. In 99 chalcogenide cells the electronic constant was a median 6% above that of a method in VASP, and the static one 9%.", "electronic_dielectric_constant": 7.53, "static_dielectric_constant": 11.0, "mean_born_charges_e": {"As": 1.07, "Ge": 2.34, "Se": -1.3}}, "run_times": ["r²SCAN+rVV10 relaxation, perturbation theory with a field and Allen–Feldman sums in our DFT code (98 atoms): 898 s on 16 vCPUs (AMD EPYC)."]}